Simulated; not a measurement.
{"formula": "CoRh2Pt5", "space_group": "Fmmm", "property": "relaxed structure and formation energy", "method": {"name": "r²SCAN", "program": "dft", "known_error": "On magnetic metals in our tests, it missed measured formation enthalpies by 0.08 eV per atom and volumes by 2% on average. Its competing phases and elements may have used any of our builds. Put on one zero, their energies agreed within 0.13 meV per atom in nine of ten, but about one magnetic run in fifty ended in another state."}, "notes": ["A learned potential took the relaxation's first steps, and DFT finished it. No distortion of lower symmetry was looked for, except any that an order of spins or orbitals brings, so the crystal may be unstable against one.", "The values with spin–orbit coupling rest on a further run, with no atom moved and the spins started along c. All the others leave it out.", "The hull is built from a list of measured and predicted phases of these elements, in the same method. Most of those were relaxed by a learned potential and then loosely by DFT, which in a few left the potential's cell as it was.", "In our tests the cohesive energies of 22 transition metals missed by 0.4 eV per atom on average, and a compound carries its elements' errors in proportion.", "The states at the Fermi level are averaged over about 0.1 eV.", "A label such as Pt1 counts that element's sites, in the structure's order.", "The formation energy is relative to ferromagnetic fcc Co (lower in r²SCAN than its usual form), fcc Rh and fcc Pt.", "Our list of phases has no other structure of this formula, so none was compared.", "r²SCAN puts the magnetic metals Cr, Fe and Co too low in energy beside many of their compounds, so one that has been made can seem unstable, most of all where that element is among its competing phases. In our tests, the formation energies of CoSb, Co₂P, Zr₂Co, HfCo₂, FeGe, FeSi and Cr₃Si lay about 0.1 to 0.2 eV per atom above measured ones, but those of Pt's alloys with Cr or Fe (CrPt₃, FePt, FePt₃ and Fe₃Pt) lay about as far below.", "The magnetic orders were compared without spin–orbit coupling, which is strong on Rh, and can change which is lowest.", "r²SCAN can give a metal moments that are too large, or that the real one lacks, and can choose the wrong order."], "values": {"formation_energy_eV_per_atom": -0.059, "energy_above_hull_meV_per_atom": 23, "cohesive_energy_eV_per_atom": 5.56, "band_gap_eV": 0.0, "states_at_fermi_level_per_eV_per_atom": 1.03, "unenhanced_sommerfeld_coefficient_mJ_per_K2_per_mol_of_atoms": 2.42, "density_g_per_cm3": 17.63, "volume_Å3_per_atom": 14.6, "magnetic_order": "ferromagnetic", "kind_of_order_is_decided_in_this_method": true, "net_moment_μB_per_formula_unit": 6.22, "formation_energy_with_spin_orbit_eV_per_atom": -0.055, "band_gap_with_spin_orbit_eV": 0.0, "states_at_fermi_level_with_spin_orbit_per_eV_per_atom": 1.07, "dimensions_of_bonding": 3, "is_polar": false, "nearest_neighbours_Å": {"Co–Pt": 2.73, "Pt–Pt": 2.73, "Rh–Rh": 2.73}, "neighbours": {"Co": "10 Pt (2 at 2.73 and 8 at 2.75 Å) and 2 Rh at 2.74 Å [cuboctahedron]", "Rh": "2 Rh at 2.73 Å, 9 Pt (5 at 2.74 and 4 at 2.75 Å) and 1 Co at 2.74 Å [cuboctahedron]", "Pt1": "2 Co at 2.73 Å, 2 Rh at 2.74 Å and 8 Pt at 2.75 Å [cuboctahedron]", "Pt2": "6 Pt (2 at 2.73, 2 at 2.74 and 2 at 2.75 Å), 4 Rh (2 at 2.74 and 2 at 2.75 Å) and 2 Co at 2.75 Å [cuboctahedron]"}, "lowest_mixture_of_other_formulas": [{"formula": "CoRh2Pt6", "space_group": "Fmmm", "share_of_atoms": 0.511, "formation_energy_eV_per_atom": -0.078, "structure_is_by_analogy": true}, {"formula": "Co2Pt7", "space_group": "Fmmm", "share_of_atoms": 0.307, "formation_energy_eV_per_atom": -0.123, "structure_is_by_analogy": true}, {"formula": "Rh3Pt", "space_group": "I4/mmm", "share_of_atoms": 0.182, "formation_energy_eV_per_atom": -0.023, "structure_is_from": "the Materials Project"}], "energy_above_that_mixture_meV_per_atom": 23}, "structure": {"cell": {"a": 5.466, "b": 7.799, "c": 10.958}, "sites": [["Co", "4a", 0, 0, 0], ["Rh", "8i", 0, 0, 0.2504], ["Pt", "4b", 0, 0, 0.5], ["Pt", "16j", 0.25, 0.25, 0.125]], "relaxed_in": "r²SCAN", "before_relaxation": {"source": "a calculated one from the Alexandria database", "space_group": "Fmmm", "cell": {"a": 5.501, "b": 7.809, "c": 11.054}, "sites": [["Co", "4a", 0, 0, 0], ["Rh", "8i", 0, 0, 0.2483], ["Pt", "4b", 0, 0, 0.5], ["Pt", "16j", 0.25, 0.25, 0.1245]]}}, "run_times": {"relaxation_and_ground_state": ["The learned potential PET-OMat, first guess at the structure, which DFT may not use (8 atoms): 7 s on 4 vCPUs (AMD EPYC).", "r²SCAN single point, 5 runs (8 atoms): from 8 s (384 k-points, light settings) to 20 s (384 k-points, spin-polarised, light settings) on 4 vCPUs (AMD EPYC), summing to 80 s.", "r²SCAN single point, 11 runs (spin-polarised): from 12 s to 47 s (both of those: 16 atoms, 192 k-points, light settings) on 16 vCPUs (AMD EPYC), summing to 4.7 min.", "r²SCAN relaxation, 3 runs (spin-polarised): from 15 s (8 atoms, 384 k-points, 5 steps) to 28 s (8 atoms, 972 k-points, 4 steps) on 16 vCPUs (AMD EPYC), summing to 63 s.", "r²SCAN single point with band energies (8 atoms, 972 k-points, bands at 304 k-points, spin-polarised): 34 s on 16 vCPUs (AMD EPYC).", "r²SCAN single point with density of states (8 atoms, 189 k-points, 1,512-point k-mesh for the density of states, spin-polarised): 19 s on 16 vCPUs (AMD EPYC).", "r²SCAN+SOC single point with density of states (8 atoms, 189 k-points, 1,512-point k-mesh for the density of states): 53 s on 16 vCPUs (AMD EPYC).", "Together these used 2.1 vCPU-hours."]}}